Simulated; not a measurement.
{"formula": "ZnInMoF6", "space_group": "P312", "property": "phonon spectrum", "method": {"name": "harmonic phonons by finite displacements in r²SCAN+U", "program": "The DFT code for the forces and phonopy 4.13 for the dynamical matrices, with our own scripts for the force constants, their interpolation and the sums", "known_error": "In our tests of r²SCAN on magnetic insulators, mostly with a U, the highest optical frequency at Γ, without any longitudinal shift, was typically 1% from the measured one and at worst 35% (17 crystals), and the entropy, which lacks the spins' part, up to 22% too low (4). Those tests had phonopy's usual interpolation, and not this one, which hasn't been tested against measurement. It's least sure for the softest sound waves, which it can make too stiff or too soft, and so for the displacements, above all in layers, chains or molecules."}, "notes": ["The force constants are from frozen waves at 4 distinct wavevectors, on a superlattice that is at least 10 Å across.", "The LO–TO splitting is from Born charges and ε∞ found by perturbation theory with PBEsol+U, on the crystal as relaxed in PBEsol+U, with a U of 4.38 eV on Mo, so the longitudinal modes and the highest frequency are less sure than the rest.", "The optical frequencies at Γ are without the shift of the longitudinal modes.", "The sums over the modes are given whether or not the crystal survives to each temperature, and leave out anharmonicity, thermal expansion and the spins' part.", "An instability between the calculated wavevectors could be missed, as could a weak one to a uniform strain.", "The Debye temperature is that of a Debye spectrum with the same mean frequency, and can lie far from the usual one, which rests on the sound waves.", "The remaining notes are on the crystal's structure and ground state.", "The gap in r²SCAN+U may be too narrow, but a U on Mo or W can also open a gap in a crystal that is really a metal.", "r²SCAN+U can choose the wrong magnetic order, or give one to a crystal that really has none."], "caution": "The crystal's structure or ground state is in some doubt; see the notes after the results.", "values": {"has_imaginary_modes": false, "highest_frequency_cm-1": 501, "optical_frequencies_at_gamma_cm-1": [54, 56, 56, 116, 118, 118, 128, 174, 176, 176, 216, 216, 226, 226, 295, 342, 342, 394, 403, 403, 431, 432, 432, 490], "highest_longitudinal_frequency_at_gamma_cm-1": 497, "frequencies_at_zone_boundary_cm-1": {"L": [30, 36, 47, 50, 65, 68, 114, 122, 132, 140, 149, 156, 167, 208, 220, 239, 255, 301, 344, 350, 378, 406, 419, 430, 443, 470, 491], "M": [34, 40, 46, 57, 66, 69, 120, 122, 133, 146, 146, 160, 163, 209, 218, 244, 252, 293, 339, 354, 387, 409, 420, 422, 432, 490, 498], "A": [35, 35, 46, 46, 59, 93, 116, 116, 121, 147, 167, 178, 178, 214, 214, 239, 239, 316, 337, 337, 392, 409, 409, 424, 424, 489, 501]}, "dispersion_cm-1": {"(ζ, 0, 0)": {"ζ = 0": [0, 0, 0, 54, 56, 73, 116, 118, 118, 128, 174, 176, 183, 216, 218, 226, 231, 295, 342, 371, 394, 403, 406, 431, 432, 490, 497], "ζ = 1/4*": [17, 31, 55, 57, 57, 84, 96, 117, 122, 138, 161, 175, 185, 205, 212, 239, 243, 294, 339, 363, 389, 406, 414, 426, 433, 491, 497], "ζ = 1/2": [34, 40, 46, 57, 66, 69, 120, 122, 133, 146, 146, 160, 163, 209, 218, 244, 252, 293, 339, 354, 387, 409, 420, 422, 432, 490, 498]}, "(ζ, ζ, 0)": {"ζ = 0": [0, 0, 0, 54, 56, 73, 116, 118, 118, 128, 174, 176, 183, 216, 218, 226, 231, 295, 342, 371, 394, 403, 406, 431, 432, 490, 497], "ζ = 1/3*": [46, 49, 49, 57, 61, 78, 107, 117, 118, 149, 152, 169, 186, 188, 212, 249, 255, 295, 343, 352, 378, 405, 416, 418, 465, 477, 492], "ζ = 1/2": [34, 40, 46, 57, 66, 69, 120, 122, 133, 146, 146, 160, 163, 209, 218, 244, 252, 293, 339, 354, 387, 409, 420, 422, 432, 490, 498]}, "(0, 0, ζ)": {"ζ = 0": [0, 0, 0, 56, 56, 102, 118, 118, 118, 135, 174, 176, 176, 216, 216, 226, 226, 314, 342, 342, 394, 403, 403, 432, 432, 490, 494], "ζ = 1/4*": [21, 21, 39, 53, 54, 100, 117, 118, 119, 140, 172, 177, 177, 214, 215, 232, 234, 315, 338, 341, 393, 405, 406, 428, 429, 489, 498], "ζ = 1/2": [35, 35, 46, 46, 59, 93, 116, 116, 121, 147, 167, 178, 178, 214, 214, 239, 239, 316, 337, 337, 392, 409, 409, 424, 424, 489, 501]}}, "density_of_states": {"bin_width_cm-1": 40, "percent_of_modes": [5, 16, 8, 12, 8, 9, 6, 4, 7, 4, 12, 4, 6]}, "mean_frequency_cm-1": 232, "mean_frequency_by_element_cm-1": {"Zn": 182, "In": 53, "Mo": 221, "F": 272}, "debye_temperature_of_the_mean_frequency_K": 445, "widest_gap_cm-1": 23, "branch_groups": [{"branches": 15, "range_cm-1": [0, 220], "kinetic_energy_percent": {"F": 52, "In": 20, "Zn": 15, "Mo": 13}}, {"branches": 2, "range_cm-1": [226, 270], "kinetic_energy_percent": {"F": 88}}, {"branches": 1, "range_cm-1": [293, 316], "kinetic_energy_percent": {"F": 79, "Zn": 20}}, {"branches": 3, "range_cm-1": [335, 394], "kinetic_energy_percent": {"F": 85, "Zn": 13}}, {"branches": 6, "range_cm-1": [403, 501], "kinetic_energy_percent": {"F": 84, "Mo": 15}}], "zero_point_energy_meV_per_atom": 43.1, "vibrational_free_energy_meV_per_atom": {"50 K": 42, "100 K": 38, "200 K": 20, "298 K": -7, "600 K": -131, "1000 K": -353}, "vibrational_entropy_J_per_K_mol_atoms": {"50 K": 4.8, "100 K": 11.4, "200 K": 22.5, "298 K": 30.7, "600 K": 46.9, "1000 K": 59.4}, "isochoric_heat_capacity_J_per_K_mol_atoms": {"50 K": 6.8, "100 K": 12.6, "200 K": 19.2, "298 K": 21.8, "600 K": 24.1, "1000 K": 24.6}, "isochoric_specific_heat_at_298_K_J_per_g_K": 0.504, "mean_on_site_force_constant_N_per_m": {"Zn": 169, "In": 24, "Mo": 427, "F": 104}, "rms_displacement_along_one_axis_at_298_K_Å": {"Zn": 0.135, "In": 0.178, "Mo": 0.124, "F": 0.162}, "rms_displacement_along_one_axis_at_0_K_Å": {"Zn": 0.049, "In": 0.056, "Mo": 0.042, "F": 0.071}, "rms_displacement_by_axis_at_298_K_Å": {"Zn": {"c": 0.166, "perpendicular to c": 0.117}, "In": {"c": 0.18, "perpendicular to c": 0.177}, "Mo": {"c": 0.146, "perpendicular to c": 0.111}, "F": {"c": 0.181, "perpendicular to c": 0.151}}}, "structure": {"cell": {"a": 5.499, "c": 5.883}, "sites": [["Zn", "1a", 0, 0, 0], ["In", "1d", "1/3", "2/3", 0.5], ["Mo", "1e", "2/3", "1/3", 0], ["F", "6l", 0.3293, 0.0308, 0.1842]], "relaxed_in": "r²SCAN+U (U = 2.7 eV on Mo)", "starting_structure": "a calculated one from the Alexandria database"}, "ground_state": {"method": "r²SCAN+U", "program": "dft", "energy_above_hull_meV_per_atom": 63, "magnetic_order": "ferromagnetic", "kind_of_order_is_decided_in_this_method": false}, "notes_on_the_results": {"notes": ["For the interpolation, each force constant, apart from the dipoles' part, which is summed by Ewald's method, is shared among its pair's periodic images, with weights that fall as the seventh power of their distance, and the shares are then adjusted to meet Born and Huang's conditions of rotational invariance and zero stress. That leaves the modes at the superlattice's own wavevectors as they were calculated.", "The zone's boundary is listed only where a wave doubles the cell. The softest mode there has 54% of its kinetic energy on In, 17% on Zn, 16% on F and 13% on Mo. In moves furthest.", "The forces are those of its calculated ferromagnetic order at 0 K.", "The dispersion's lines are in the reciprocal axes of the conventional cell, and run from Γ up to the wave that doubles the primitive cell. A point with * is interpolated, which is least sure for the lowest branches, and can make a real mode imaginary, or an imaginary one real. At ζ = 0 the longitudinal modes have their shift for that direction.", "The remaining notes are on the crystal's structure and ground state.", "The lowest calculated mixture of competing phases rests on the fitted energy of Mo, with which that metal's compounds are usually off by 0.1 eV for each of its atoms, and seldom by over 0.3. Alloys and other metal-rich compounds of Mo are left out in r²SCAN+U, and one of them might lower the mixture.", "The magnetic order is undecided, since the lowest states are too close to rank with confidence.", "The gap depends on the order: in r²SCAN+U and on the same k-points, another state, with opposed spins and no net moment, has a gap that is 0.21 eV wider."]}, "run_times": {"this_property": ["r²SCAN+U single point, 13 runs (9 atoms, 96 k-points, spin-polarised): 16 s to 1.7 min each on 4 vCPUs, summing to 11 min.", "r²SCAN+U single point, 34 runs (18 atoms, 48 k-points, spin-polarised): 15 to 24 s each on 16 vCPUs (AMD EPYC), summing to 11 min.", "PBEsol+U single point (9 atoms, 81 k-points, spin-polarised): 5 s on 4 vCPUs (AMD EPYC).", "PBEsol+U relaxation (9 atoms, 81 k-points, spin-polarised, 7 steps): 61 s on 4 vCPUs (Intel Xeon).", "PBEsol+U relaxation (9 atoms, 7×7×7 k-mesh, spin-polarised, 2 steps): 10 s on 16 vCPUs (AMD EPYC).", "PBEsol+U single point with band energies, 3 runs (9 atoms, 7×7×7 k-mesh, spin-polarised): from 23 s to 77 s (both of those: bands at 27 k-points) on 4 vCPUs, summing to 2.1 min.", "PBEsol+U DFPT permittivity and Born charges with their ground state (9 atoms, 4×4×4 k-mesh, further k-points of its own for the field's response, spin-polarised): 23 s on 4 vCPUs (AMD EPYC).", "phonopy, phonon spectrum and thermal properties from given force constants (9 atoms): 2 s on 4 vCPUs (Intel Xeon).", "phonopy, phonon spectrum and thermal properties from given force constants (9 atoms): 14 s on 1 vCPU (Intel Xeon).", "phonopy, phonon density of states from given force constants (9 atoms): 5 s on 1 vCPU (Intel Xeon).", "phonopy, phonon dispersion from given force constants (9 atoms): 1 s on 1 vCPU (Intel Xeon).", "Together these used 3.9 vCPU-hours."]}}